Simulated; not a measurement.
{"formula": "Sc5SbSe5", "space_group": "C2/m", "property": "Mössbauer parameters", "of": {"nucleus": "121Sb"}, "method": {"name": "r²SCAN", "program": "dft", "known_error": "In our tests its isomer shifts missed 16 measured ones by 0.5 mm/s on average, and its quadrupole couplings missed 83 measured ones of various elements, three of them Sb's, by 10% in the median."}, "notes": ["The parameters are for atoms at rest. Velocities are for the γ ray of 37.13 keV. The coupling is eQVzz, for the ground level's tabulated quadrupole moment Q of −543 mb (Stone, IAEA, INDC(NDS)-0833, 2021).", "The isomer shift is against InSb, from the density at the nucleus by a straight line that is fitted to the measured shifts of 16 sites. In our tests that line put InSb itself at +0.47 mm/s, and not at zero. How well it ranks similar crystals hasn't been tested.", "Spin–orbit coupling is left out, which can move the gradients at and beside Sb. In our tests it moved some heavy elements' by next to nothing, and Bi's in Bi₂Se₃ by over half."], "caution": "Some of these results are doubtful; see the notes after them.", "values": {"sites": {"Sb": {"isomer_shift_mm_per_s": 1.52, "quadrupole_coupling_mm_per_s": -0.64, "Vzz_1e21_V_per_m2": 1.47, "asymmetry": 0.18, "Vzz_axis": "towards a neighbouring Sc"}}}, "structure": {"cell": {"a": 12.305, "b": 5.545, "c": 7.801, "beta": 108.23}, "sites": [["Sc", "2a", 0, 0, 0], ["Sc", "4i", 0.3316, 0, 0.6544], ["Sc", "4i", 0.3342, 0, 0.1802], ["Sb", "2b", 0, 0.5, 0], ["Se", "2d", 0, 0.5, 0.5], ["Se", "4i", 0.1647, 0, 0.3344], ["Se", "4i", 0.1714, 0, 0.8391]], "relaxed_in": "r²SCAN", "starting_structure": "a calculated one from the Alexandria database"}, "ground_state": {"method": "r²SCAN", "program": "dft", "energy_above_hull_meV_per_atom": 38, "magnetic_order": "none"}, "notes_on_the_results": {"notes": ["At Sb, a coarser mesh of k-points changes the quadrupole coupling by 0.06 mm/s.", "By Löwdin's projections, Sb's valence shell holds 1.56 s and 4.11 p electrons, of which the p orbital along the axis of Vzz holds 1.37 electrons, and the two across it 1.37 each on average. These counts move charge from anions to cations, so they compare only between sites with like neighbours, and to about 0.03 electron. In our tests an imbalance of under 0.2 electron followed the gradient poorly. In a few test crystals an s electron was worth about −19 mm/s of shift, and a p electron +1."]}, "run_times": {"this_property": ["r²SCAN single point with electric field gradients, 2 runs (11 atoms): 9 s (405 k-points) and 31 s (864 k-points) on 16 vCPUs (AMD EPYC).", "r²SCAN single point (11 atoms, 405 k-points): 14 s on 16 vCPUs (AMD EPYC).", "Together these used 14 vCPU-minutes."]}}